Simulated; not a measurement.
{"what": "the Si 2p and O 1s XPS lines at a defect", "defect": "a dangling bond on Si, backed by three Si (a model of the Pb1 centre)", "place": "1.1 Å into the Si from interface 1, Si(001) under SiO₂", "stack": "SiO₂ on Si(001) (model 3)", "series": ["XPS lines: the dangling bonds of one stack, in a stack of SiO₂ on Si(001) (model 3)", "XPS lines: the dangling bond left at site 109 in a stack of SiO₂ on Si(001) (model 3), and in stacks of the same bonding, by the channel's share of Ge", "XPS lines: the dangling bond left at site 109 in a stack of SiO₂ on Si(001) (model 3), and in stacks of the same bonding, by the stack's biaxial strain"], "model": "The clean cell has 208 atoms and is 10.9 × 10.9 Å in the plane. It repeats 18 Å of Si and 12 Å of amorphous SiO₂, with no vacuum. In the plane the Si has r²SCAN's lattice constant (a = 5.444 Å). The film is one small, fully bonded network of about 2.2 g/cm³, which stands in for the glass. The channel's atoms with one, two and three bonds to O number 2, 5 and 2 at interface 1, and 2, 5 and 0 at interface 2. The cell is one of 48 networks that were annealed by switching bonds under a model of springs, with six H atoms on chosen sorts of site. The learned potential PET-MAD relaxed the lowest, and r²SCAN chose among eight for a low energy, a clean gap, a small field in the channel and a usual density. The cell was aged until 47 anneals and pushes with PET-MAD proposed nothing that r²SCAN put 0.01 eV lower. r²SCAN then relaxed its atoms and its period. A real interface has many local structures, and this is only one. The disorder of so small a cell leaves a built-in field of about 0.5 V/nm in the film, in HSE06, which shifts its levels with depth.", "method": "XPS binding energies by ΔSCF in VASP 6.6.1, with plane waves to 420 eV and PAW potentials, in the screened hybrid HSE06, the meta-GGA r²SCAN and the GGA PBEsol, each self-consistent. A binding energy is the total energy with one core electron taken from one atom, less the ground state's, with the atoms held. The valence electrons relax about the hole. The hole is spherical and has no spin, and the other core electrons are frozen, so there are no multiplets, spin–orbit splittings, satellites or widths. The structures were relaxed beforehand in our DFT code's HSE06. The runs have the one k-point (¼, ¼, ¼). The electron leaves the cell, and the hole's periodic images are removed by this study's own solution of Komsa and Pasquarello's model, with the layers' calculated optical permittivities. That leaves a lone hole at its nearest interface, with the thick layer on each side going on for ever, and with any layer of under 8.5 Å between them as it is. No layer has free carriers. The defect has the lowest form that a search found near its site, from starts that were built by rule or proposed by learned potentials. It's named as it was built, and its bonds show what it became. Only a few of the added and near atoms have a hole. Most near ones were picked for a bond to an added atom or for the largest change of their potential in our DFT code, so they aren't typical. Each charge has the spin that a search for lower electronic states found in our DFT code, and keeps it with the hole. Of the charges that stayed at the defect, those given are up to three that HSE06 has lowest as the Fermi level crosses the gap of Si, with the one at its top, and the neutral one of a bare O vacancy. None under −4 was tried, and those over +4 only for some impurities and added protons. The defect's own images are removed by that model too, with static permittivities, and its cell is lined up with the clean stack at the far atoms. The PAW files are H, O and Si_GW. VASP's warning from BRMIX comes once, as a charged cell's run starts from neutral atoms' densities, and is harmless there. Where mixing didn't settle, a run went on by direct minimisation, and any error from FEXCP is that first try's.", "known_errors": "Against measurements, this study's HSE06 values (r²SCAN's at metals) were off on average by 0.32 eV (28.4%) in 55 shifts of atoms at interfaces or defects (with the right sign in 50 of the 51 of 0.3 eV or more), 0.33 eV (12.1%) in 16 shifts between layers (with the right sign in 16 of the 16 of 0.3 eV or more) and 0.42 eV (42% of a typical shift of 1 eV) in 38 lines counted from another element's or from a metal's Fermi level. Our marks are 25% with nine right signs in ten for each of the first two groups, and 0.5 eV for the third. By those, the first misses. Without GeO₂'s values, whose miss led us to change Ge's PAW file, the first group was 0.29 eV (26.6%) off, and the first misses. 49 more measured values have no calculated one. A measured peak's assignment to a bonding is itself often inferred, and some were measured on another shell, as Ga's and Ge's 3d. Of the shifts in the first two groups, Si's 36 were 0.20 eV (10.8%) off; O's 12 were 0.50 eV (32.1%) off. As a test of the frozen core, HSE06's shifts between gas molecules were set against all-electron ΔSCF in PySCF: Si 2p was, on average over 5 shifts, 0.26 eV (12%) too large; O 1s was, on average over 15 shifts, 0.02 eV (1%) off. In r²SCAN, a cell of twice the area moved six shifts in three clean stacks by up to 0.04 eV (4% of a shift of 1 eV), and a 4 × 4 mesh of k-points by up to 0.01. A shift between two layers includes this model's interface dipole. Its error can only be judged from the band offsets, which have the functional's own error too. In our DFT code's HSE06 its barrier for holes from Si into amorphous SiO₂, as a mean over its interfaces, is 0.69 eV (15%) under the median of 4 laboratories' measurements. Over this study's defects the size checks average 0.02, 0.03 and 0.07 eV at charges 0, ±1 and ±2 (about 9, 3 and 6% of the initial-state changes), though far-reaching forms have none. At ±3 and ±4, where few have one, the correction for the defect's images averages 0.4 eV (25%). No higher charge has one, so those are the least sure. ", "notes": ["An unpaired electron splits the lines of the atoms that it lies on, and the values are of the mean.", "No value is given where it wasn't run, as r²SCAN's hole had drawn electrons into an empty level. That is so in HSE06 for Si102 in charge +1 and Si102 in charge 0.", "No value is given where the hole pulls an empty level under the filled ones, and draws electrons into it, which sudden photoemission need not do. That is so in r²SCAN and PBEsol for Si102 in charge +1 and Si102 in charge 0, and in PBEsol for O107 in charge +1.", "No value is given where the far atoms' levels don't move as a lone hole would move them, so that its images can't be removed. That is so in r²SCAN for O107 in charge +1."], "conventions": "A shift is positive where the binding energy is higher, and counts from a layer's mean line in the clean stack: Si 2p from that of the Si and O 1s from that of the amorphous SiO₂. A mean line is that of the layer's regular inner atoms, with their mean initial state and the mean screening of up to three of them. A shift's initial-state part is that of the core's Kohn–Sham level in the ground state, and its final-state part is the rest, which comes from how the hole is screened. Each binding energy is calculated as a difference from the same line in a gas, and put on an absolute scale by the measured Si 2p at 107.3 eV in SiH₄ (as given in Ozaki, arXiv:1607.05544, 2016) and O 1s at 539.9 eV in H₂O (as given in Huang, J. Chem. Theory Comput., 20, 7990, 2024). A shift uses no measured value. The valence edge of Si is its bulk's, at the layer's middle in the clean stack, in each functional's own bands, and a crystal's includes spin–orbit coupling. Its distance from this cell's last filled level is our DFT code's, with r²SCAN's for PBEsol. A measurement from the Fermi level is higher by that level's height over the edge. An IAO charge is an atom's charge in our DFT code's intrinsic atomic orbitals, in HSE06, without the hole. Atoms keep their numbers in the clean stack. A depth counts from the plane that divides two layers, which an interface's own atoms can lie on either side of. Both interfaces are Si(001) under SiO₂. Added atoms follow the last. A change is an atom's binding energy with the defect, less its own in the clean stack. Places in Å count from the defect's centre, with z across the layers. A size check is what a cell of twice the area, relaxed again, would add to a line's initial-state part, going by the potential at that atom in our DFT code's HSE06. The values don't include it.", "mean_lines_of_the_clean_stack": [{"line": "Si 2p", "layer": "Si", "inner_atoms": 72, "of_which_a_hole_counts_in_the_mean": 1, "shift_eV": "the zero", "Si 2p binding energy from the valence edge of Si, eV": {"HSE06": 99.15, "r²SCAN": 99.28, "PBEsol": 99.6}, "standard_deviation_of_their_initial_state_shifts_in_PBEsol_eV": 0.08, "slope_of_the_layer's_initial_state_shifts_along_z_in_PBEsol_eV_per_nm": -0.02, "part of the line that is screening by the other layers, in the continuum model, eV": 0.02}, {"line": "Si 2p", "layer": "amorphous SiO₂", "inner_atoms": 17, "of_which_a_hole_counts_in_the_mean": 3, "shift_eV": {"HSE06": 4.18, "r²SCAN": 4.29, "PBEsol": 3.9}, "Si 2p binding energy from the valence edge of Si, eV": {"HSE06": 103.33, "r²SCAN": 103.57, "PBEsol": 103.5}, "standard_deviation_of_their_initial_state_shifts_in_PBEsol_eV": 0.23, "slope_of_the_layer's_initial_state_shifts_along_z_in_PBEsol_eV_per_nm": 0.71, "part of the line that is screening by the other layers, in the continuum model, eV": -0.23}, {"line": "O 1s", "layer": "amorphous SiO₂", "inner_atoms": 27, "of_which_a_hole_counts_in_the_mean": 3, "shift_eV": "the zero", "O 1s binding energy from the valence edge of Si, eV": {"HSE06": 532.31, "r²SCAN": 532.62, "PBEsol": 532.79}, "standard_deviation_of_their_initial_state_shifts_in_PBEsol_eV": 0.16, "slope_of_the_layer's_initial_state_shifts_along_z_in_PBEsol_eV_per_nm": 0.71, "part of the line that is screening by the other layers, in the continuum model, eV": -0.23}], "the_same_atoms_in_the_clean_stack": [{"atom": "Si102", "place": "1.0 Å into the Si from interface 1", "bonds_angstrom": {"H109": 1.473, "Si91": 2.331, "Si97": 2.335, "Si94": 2.343}, "iao_charge": 0.0, "Si 2p shift, eV": {"HSE06": -0.04, "r²SCAN": -0.01, "PBEsol": -0.06}, "parts_of_PBEsol's_shift_eV": {"initial_state": -0.41, "final_state": 0.35}}, {"atom": "O107", "place": "1.6 Å into the Si from interface 1", "bonds_angstrom": {"Si97": 1.618, "Si89": 1.638}, "bond_angles_degrees": [131], "iao_charge": -0.92, "O 1s shift, eV": {"HSE06": -1.6, "r²SCAN": -1.6, "PBEsol": -1.56}, "parts_of_PBEsol's_shift_eV": {"initial_state": -0.23, "final_state": -1.33}}], "with_the_defect": [{"charge": "+1", "net_spin_moment_mu_B": 0, "Fermi levels at which our DFT code's HSE06 has it lowest of the charges that stayed at the defect, in eV over the valence edge of Si where that layer comes nearest, in a gap of 1.13 eV": [0.0, 0.12], "place": "1.4 Å into the Si from interface 1", "atoms_with_a_hole": [{"atom": "Si102", "which": "0.0 Å from the defect's centre", "place": "1.4 Å into the Si from interface 1", "bonds_angstrom": {"Si91": 2.269, "Si94": 2.288, "Si97": 2.368}, "bond_angles_degrees": [114, 116, 123], "iao_charge": 0.14, "size_check_eV": 0.03}, {"atom": "O107", "which": "3.3 Å from the defect's centre", "place": "1.6 Å into the Si from interface 1", "bonds_angstrom": {"Si97": 1.61, "Si89": 1.643}, "bond_angles_degrees": [131], "iao_charge": -0.91, "O 1s shift, eV": {"HSE06": -1.12}, "change_eV": {"HSE06": 0.48}, "size_check_eV": 0.01}], "near_atoms_angstrom": {"Si102": [0.0, 0.0, 0.0], "Si91": [0.91, 1.93, -0.77], "Si94": [-1.9, -0.92, -0.87], "Si97": [1.51, -1.58, 0.92], "Si81": [2.23, 0.43, -2.08], "O197": [0.85, -2.18, 2.24], "Si86": [-0.56, -2.29, -2.27], "O107": [1.75, -2.77, -0.13], "O108": [3.0, -0.96, 0.93], "O152": [-2.51, 0.79, 2.48], "Si73": [0.86, -0.88, -3.5], "Si90": [3.74, -0.62, -0.55], "O191": [-0.58, 2.79, 2.57], "Si101": [-2.93, -2.48, 0.58], "Si88": [-0.56, 3.25, -2.06], "Si85": [-3.26, 0.6, -2.04], "Si89": [0.7, -3.75, -0.93]}, "PBEsol's initial-state changes of the near atoms' lines, with no hole, eV": {"Si102 2p": 1.41, "Si91 2p": 0.67, "Si94 2p": 0.56, "Si97 2p": 0.6, "Si81 2p": 0.62, "O197 1s": 0.44, "Si86 2p": 0.51, "O107 1s": 0.47, "O108 1s": 0.49, "O152 1s": 0.4, "Si73 2p": 0.35, "Si90 2p": 0.39, "O191 1s": 0.35, "Si101 2p": 0.41, "Si88 2p": 0.29, "Si85 2p": 0.27, "Si89 2p": 0.33}}, {"charge": "0", "net_spin_moment_mu_B": 1, "hirshfeld_spins_in_dft's_HSE06": {"Si102": 0.57}, "Fermi levels at which our DFT code's HSE06 has it lowest of the charges that stayed at the defect, in eV over the valence edge of Si where that layer comes nearest, in a gap of 1.13 eV": [0.12, 1.08], "place": "1.1 Å into the Si from interface 1", "atoms_with_a_hole": [{"atom": "Si102", "which": "0.0 Å from the defect's centre", "place": "1.1 Å into the Si from interface 1", "bonds_angstrom": {"Si91": 2.315, "Si94": 2.323, "Si97": 2.338}, "bond_angles_degrees": [108, 109, 113], "iao_charge": -0.11, "size_check_eV": 0.0}, {"atom": "O107", "which": "3.4 Å from the defect's centre", "place": "1.6 Å into the Si from interface 1", "bonds_angstrom": {"Si97": 1.622, "Si89": 1.636}, "bond_angles_degrees": [132], "iao_charge": -0.91, "O 1s shift, eV": {"HSE06": -1.65, "r²SCAN": -1.65, "PBEsol": -1.63}, "parts_of_PBEsol's_shift_eV": {"initial_state": -0.22, "final_state": -1.41}, "change_eV": {"HSE06": -0.05, "r²SCAN": -0.05, "PBEsol": -0.07}, "parts_of_PBEsol's_change_eV": {"initial_state": 0.01, "final_state": -0.08}, "size_check_eV": 0.0}], "near_atoms_angstrom": {"Si102": [0.0, 0.0, 0.0], "Si91": [1.04, 1.72, -1.14], "Si94": [-1.7, -1.01, -1.22], "Si97": [1.59, -1.63, 0.54], "O197": [1.08, -2.42, 1.86], "O108": [3.1, -1.04, 0.54], "O152": [-2.43, 0.71, 2.15], "O107": [1.84, -2.78, -0.58], "Si81": [2.38, 0.36, -2.49], "O191": [-0.47, 2.71, 2.21], "Si86": [-0.46, -2.38, -2.66], "Si101": [-2.79, -2.55, 0.18], "Si125": [-2.04, 2.28, 2.39], "Si99": [2.63, 2.87, 0.16], "Si85": [-3.1, 0.47, -2.39], "Si88": [-0.4, 3.11, -2.4], "O171": [-3.32, -1.71, 1.48]}, "PBEsol's initial-state changes of the near atoms' lines, with no hole, eV": {"Si102 2p": 0.23, "Si91 2p": 0.06, "Si94 2p": 0.02, "Si97 2p": 0.07, "O197 1s": -0.03, "O108 1s": 0.01, "O152 1s": 0.06, "O107 1s": 0.01, "Si81 2p": 0.05, "O191 1s": 0.03, "Si86 2p": 0.03, "Si101 2p": -0.01, "Si125 2p": 0.02, "Si99 2p": 0.01, "Si85 2p": -0.02, "Si88 2p": -0.01, "O171 1s": 0.0}}, {"charge": "−1", "net_spin_moment_mu_B": 0, "Fermi levels at which our DFT code's HSE06 has it lowest of the charges that stayed at the defect, in eV over the valence edge of Si where that layer comes nearest, in a gap of 1.13 eV": [1.08, 1.13], "place": "0.7 Å into the Si from interface 1", "atoms_with_a_hole": [{"atom": "Si102", "which": "0.0 Å from the defect's centre", "place": "0.7 Å into the Si from interface 1", "bonds_angstrom": {"Si97": 2.336, "Si91": 2.342, "Si94": 2.35}, "bond_angles_degrees": [98, 100, 102], "iao_charge": -0.39, "Si 2p shift, eV": {"HSE06": -1.7, "r²SCAN": -1.65, "PBEsol": -1.45}, "parts_of_PBEsol's_shift_eV": {"initial_state": -1.5, "final_state": 0.05}, "change_eV": {"HSE06": -1.66, "r²SCAN": -1.64, "PBEsol": -1.39}, "parts_of_PBEsol's_change_eV": {"initial_state": -1.09, "final_state": -0.3}, "size_check_eV": -0.02}, {"atom": "O107", "which": "3.5 Å from the defect's centre", "place": "1.7 Å into the Si from interface 1", "bonds_angstrom": {"Si89": 1.63, "Si97": 1.641}, "bond_angles_degrees": [131], "iao_charge": -0.92, "O 1s shift, eV": {"HSE06": -2.3, "r²SCAN": -2.28, "PBEsol": -2.16}, "parts_of_PBEsol's_shift_eV": {"initial_state": -0.72, "final_state": -1.44}, "change_eV": {"HSE06": -0.71, "r²SCAN": -0.68, "PBEsol": -0.6}, "parts_of_PBEsol's_change_eV": {"initial_state": -0.49, "final_state": -0.11}, "size_check_eV": -0.02}], "near_atoms_angstrom": {"Si102": [0.0, 0.0, 0.0], "Si97": [1.62, -1.68, 0.19], "Si91": [1.12, 1.48, -1.43], "Si94": [-1.46, -1.1, -1.47], "O152": [-2.42, 0.61, 1.95], "O197": [1.21, -2.57, 1.51], "O191": [-0.38, 2.64, 1.97], "O108": [3.17, -1.13, 0.2], "O107": [1.92, -2.84, -0.93], "Si125": [-1.93, 2.16, 2.1], "Si101": [-2.65, -2.64, -0.15], "Si81": [2.5, 0.24, -2.82], "Si99": [2.71, 2.71, -0.18], "O171": [-3.21, -1.82, 1.15], "Si86": [-0.37, -2.5, -2.98], "Si85": [-2.94, 0.31, -2.67], "Si88": [-0.25, 2.95, -2.68]}, "PBEsol's initial-state changes of the near atoms' lines, with no hole, eV": {"Si102 2p": -1.09, "Si97 2p": -0.52, "Si91 2p": -0.51, "Si94 2p": -0.5, "O152 1s": -0.42, "O197 1s": -0.55, "O191 1s": -0.41, "O108 1s": -0.51, "O107 1s": -0.49, "Si125 2p": -0.29, "Si101 2p": -0.39, "Si81 2p": -0.43, "Si99 2p": -0.39, "O171 1s": -0.35, "Si86 2p": -0.42, "Si85 2p": -0.34, "Si88 2p": -0.34}}], "agreement_of_the_functionals_on_the_changes": {"margin": 0.1, "all methods": {"on_each_atom's_sign": {"agree": 2, "disagree": 0, "too_close_to_tell": 1}, "on_each_pair's_order": {"agree": 3, "disagree": 0}}, "r²SCAN against HSE06": {"on_each_atom's_sign": {"agree": 2, "disagree": 0, "too_close_to_tell": 1}, "on_each_pair's_order": {"agree": 3, "disagree": 0}, "mean_difference": 0.0167, "mean_absolute_difference_as_percent_of_the_mean_size": 2.1, "mean_absolute_difference_in_changes_between_atoms_as_percent_of_their_mean_size": 1.9}, "PBEsol against HSE06": {"on_each_atom's_sign": {"agree": 2, "disagree": 0, "too_close_to_tell": 1}, "on_each_pair's_order": {"agree": 3, "disagree": 0}, "mean_difference": 0.12, "mean_absolute_difference_as_percent_of_the_mean_size": 16.5, "mean_absolute_difference_in_changes_between_atoms_as_percent_of_their_mean_size": 18.0}}, "median minutes for one hole on 32 CPUs, with each functional starting from the last one's orbitals": {"PBEsol": 2.3, "r²SCAN": 3.2, "HSE06": 10.9}, "run_times": ["single points of the ground state in VASP, in PBEsol, then r²SCAN, then HSE06, 4 runs (207 to 208 atoms): 1,495 to 2,106 s each on 32 vCPUs (AMD EPYC).", "single points with a core hole in VASP, in PBEsol, then r²SCAN, then HSE06, 13 runs (207 to 208 atoms): 824 to 2,695 s each on 32 vCPUs (AMD EPYC, Intel Xeon).", "single points with a core hole in VASP, in PBEsol, then r²SCAN, 2 runs (207 atoms): 574 to 792 s each on 32 vCPUs (AMD EPYC).", "single points with a core hole and no empty bands in VASP, from PBEsol's ground state, in PBEsol (207 atoms): 305 s on 32 vCPUs (AMD EPYC)."]}